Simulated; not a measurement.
{"fragment": "cyclo[C(CH)CCCCHCH]", "formula": "C7H3", "face": "Ru(10-15)", "about": "Part of a network of reactions for the thermal atomic layer deposition of Ru on itself. The slab was cut from the crystal at rev-vdW-DF2's lattice (a = 2.711, c = 4.276 Å), and is 7.2 Å thick, with its lowest 50% of atoms held. It has narrow (0001) terraces, between steps of both close-packed sorts. In rev-vdW-DF2's tests of this slab with Cl, CO and an adatom, a finer k-mesh than the energies' moved an energy of adsorption by up to 0.01 eV (0.6%), a wider cell (where the site was the same) by 0.01 eV (0.6%), and more held layers by 0.13 eV (7.0%), where the percentages are of those energies' mean size.", "method": "Plane-wave PAW DFT. rev-vdW-DF2 made the structures and vibrations, from starts that learned potentials proposed, and r²SCAN+rVV10, optB88-vdW and RPBE are single points on those structures. optB88-vdW is close kin to rev-vdW-DF2, so their agreement shows little, and RPBE has no dispersion, so it binds large fragments too weakly. A star marks what is adsorbed. Each fragment is alone in its cell on a clean face, where a film that grows is crowded and rough. Energies are electronic, with no zero-point energy unless they say so. The slab is Ru80, with its lowest 40 atoms held, in a cell of 1.35 nm² by 22.5 Å, with a dipole correction. Its k-mesh is 2×2 shifted for structures and 3×3 for energies, which are extrapolated from a Gaussian smearing of 0.2 eV. Each energy had a search for lower electronic states. rev-vdW-DF2's also tested for a magnet, and the other methods have spin only where it found one. Free molecules and solids were relaxed in rev-vdW-DF2 too, in cells and meshes of their own, and each method has one cutoff for them and the slab. Atoms count as bonded within 1.22 times the sum of their covalent radii plus 0.1 Å, and hollows of different stacking aren't told apart. Wavenumbers are with the slab held still, so by the reduced mass the stretch of a bond to one of its atoms is too low, by up to about half where that atom is much the lighter.", "search": "The learned potential PET-MAD relaxed 112 starts, which were made by docking it at random sites. It then tried 96 changes to the lowest. Another learned potential relaxed 144 more starts. DFT relaxed 3 of the proposed structures.", "known_errors": ["Against 9 binding energies of H, O and small molecules on Ru, Rh and Ir, derived from measurements, the mean absolute error was 0.33 eV (29% of the mean size) in rev-vdW-DF2, 0.49 (43%) in r²SCAN+rVV10, 0.33 (29%) in optB88-vdW and 0.29 (25%) in RPBE. In rev-vdW-DF2, all of them were too strong. RPBE's error is mostly that of NH₃ and two alkanes, which it binds too weakly or not at all. In rev-vdW-DF2, 7 differences between them of over 0.2 eV (0.61 on average) were 25% off, and 100% had the right sign. So rev-vdW-DF2 missed our pass mark (0.2 eV and 25%, with differences under 50% off and 85% right in sign). Trends between faces are barely tested. No measured case had a halogen, a precursor or a large ligand, or was on Mo or a compound.", "A random 75 early fragments were searched again, about three times as hard and from another seed. In rev-vdW-DF2 that found a state over 0.1 eV lower (3% of a mean formation energy) in 6 of them, by at most 0.8 eV. The larger ones among them had had about 50 to 65 starts on PET-MAD, where later ones have 112."], "first_starts_that_became_something_else_on_PET-MAD": {"cyclo[C(CH)CCCCHC]* + H*": 2, "cyclo[C(C)CC(CH)CHCH]*": 1, "cyclo[CCCCCHCH]* + CH*": 1}, "formation_energy_eV": {"reaction": "7 CH4(g) → cyclo[C(CH)CCCCHCH]* + 12.5 H2(g)", "rev-vdW-DF2": 7.19, "r²SCAN+rVV10": 8.09, "optB88-vdW": 7.44, "RPBE": 9.78, "range": "2.59 eV, 32% of their mean size (0.90 eV without RPBE)", "signs": "agree"}, "in_rev-vdW-DF2": {"bonded": "C to 2 Ru (×4); C to 1 Ru (×3)", "bonds_to_the_slab_Å": {"C1–Ru(s)": [2.06, 2.14], "C3–Ru(s)": [2.51], "C4–Ru(s)": [2.11, 2.13], "C5–Ru(s)": [2.12, 2.17], "C6–Ru(s)": [2.05, 2.27], "C7–Ru(s)": [2.23], "C9–Ru(s)": [2.29]}, "own_bonds_Å": {"C1–C3": 1.47, "C3–C4": 1.46, "C4–C5": 1.45, "C5–C6": 1.47, "C6–C7": 1.45, "C3–C9": 1.44, "C7–C9": 1.43}, "bader_charge_e": -1.28, "bader_charges_e": {"C1": -0.33, "C3": -0.05, "C4": -0.27, "C5": -0.33, "C6": -0.28, "C7": -0.1, "C9": -0.1}, "work_function_eV": {"clean": 4.87, "with_it": 4.54}, "d_band_centre_of_the_bonded_atoms_when_clean_eV": -1.44, "largest_move_of_a_slab_atom_Å": 0.13, "wavenumbers_cm-1": "159 228 237 298 344 361 434 450 478 552 575 593 621 640 752 786 852 907 928 1006 1030 1099 1170 1172 1225 1330 1369 2993 3060 3078", "poses_and_their_eV_above_it_on_the_structures_mesh": [["C to 2 Ru (×4); C to 1 Ru (×3)", 0.0], ["C to 3 Ru (×2); C to 1 Ru; C to 2 Ru (×2)", 0.13], ["C to 3 Ru (×2); C to 1 Ru (×2); C to 2 Ru", 0.39]], "structure_Å": "C1 0.00 0.00 0.70; H2 -0.23 -0.80 1.42; C3 -0.20 1.41 1.09; C4 -1.32 2.11 0.45; C5 -1.25 3.55 0.34; C6 -0.06 4.22 0.87; C7 0.69 3.56 1.93; H8 1.32 4.11 2.63; C9 0.66 2.13 1.98; H10 1.31 1.59 2.68; Ru(s) -0.45 -0.16 -1.39; Ru(s) 1.86 0.13 -0.16; Ru(s) 1.52 2.85 -0.02; Ru(s) -0.71 2.58 -1.53; Ru(s) -2.78 1.07 -0.65; Ru(s) -3.10 3.75 -0.66; Ru(s) 1.18 5.54 -0.10"}, "run_times": ["a search for a fragment's poses with the learned potential PET-MAD (90 atoms): 1,086 s on 16 vCPUs (Intel Xeon).", "relaxations with a learned potential, and not DFT (90 atoms): 18 s on one shared H100.", "rev-vdW-DF2 relaxation of a slab, 4 runs (80 to 90 atoms): 45 to 365 s each on 16 vCPUs (AMD EPYC).", "rev-vdW-DF2 single point on a slab, with a search for lower electronic states, 3 runs (80 to 90 atoms): 29 to 724 s each on 16 vCPUs (AMD EPYC, Intel Xeon).", "r²SCAN+rVV10 single point on a slab, with a search for lower electronic states, 2 runs (80 to 90 atoms): 156 to 418 s each on 16 vCPUs (AMD EPYC, Intel Xeon).", "optB88-vdW single point on a slab, with a search for lower electronic states, 2 runs (80 to 90 atoms): 54 to 75 s each on 16 vCPUs (AMD EPYC).", "RPBE single point on a slab, with a search for lower electronic states, 2 runs (80 to 90 atoms): 37 to 208 s each on 16 vCPUs (AMD EPYC, Intel Xeon).", "rev-vdW-DF2 force constants of an adsorbate by finite differences in the DFT code, 2 runs (90 atoms): 912 to 1,283 s each on 16 vCPUs (Intel Xeon)."]}